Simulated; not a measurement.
{"formula": "NbCr2", "space_group": "Fd-3m", "property": "relaxed structure and ground state", "method": {"name": "BLYP", "program": "dft", "in_general": "The crystal is relaxed with density functional theory in a plane-wave PAW code, using BLYP, a GGA functional, with spin. DFT starts from a learned potential's guess (PET-MAD or PET-OMat) where that lies near the starting structure, and from the starting structure too where the guess goes far. A few collinear magnetic orders are tried wherever a moment survives, and the relaxation keeps the starting symmetry unless such an order lowers it. All this is at 0 K, for perfectly ordered crystals, without zero-point energy, spin–orbit coupling, a Hubbard U or long-range dispersion forces."}, "values": {"volume_Å3_per_atom": 14.41, "density_g_per_cm3": 7.56, "formation_energy_eV_per_atom": -0.014, "band_gap_eV": 0.0, "magnetic_order": "none"}, "structure": {"origin_choice": 2, "cell": {"a": 7.019}, "sites": [["Nb", "8a", 0.125, 0.125, 0.125], ["Cr", "16d", 0.5, 0.5, 0.5]], "relaxed_in": "BLYP", "starting_structure": "a measured one from the Crystallography Open Database", "before_relaxation": {"space_group": "Fd-3m", "origin_choice": 2, "cell": {"a": 6.974}, "sites": [["Nb", "8a", 0.125, 0.125, 0.125], ["Cr", "16d", 0.5, 0.5, 0.5]]}}, "measured": ["Measured at an unlisted temperature: a = 6.974 Å (Izvestiya Akademii Nauk SSSR, Neorganicheskie Materialy 1, 2205, 1965; COD 1524739). The relaxed volume is 1.9% larger."], "notes_on_the_results": {"notes": ["Relaxed NbCr₂: space group Fd-3m, 6 atoms in the primitive cell, 14.41 Å³ per atom, 7.56 g/cm³", "Neighbours: Nb has 12 Cr at 2.91 Å and 4 Nb at 3.04 Å. Cr has 6 Cr at 2.48 Å and 6 Nb at 2.91 Å [icosahedron].", "Formation energy: −0.014 eV per atom, from bcc Nb (space group Im-3m) and antiferromagnetic bcc Cr (space group Im-3m).", "Magnetism: no moments. No lower state came from starting with parallel or opposed spins.", "Band gap (BLYP): none, so it is a metal. The density of states at the Fermi level, averaged over about 0.1 eV, is 1.36 per eV per atom."]}, "run_times": {"this_calculation": ["BLYP single point, 19 runs: from 1 s (6 atoms, 432 k-points, light settings) to 70 s (12 atoms, 256 k-points, spin-polarised, light settings) on 4 vCPUs, summing to 5.5 min.", "BLYP relaxation (6 atoms, 8×8×8 k-mesh, 5 steps): 14 s on 4 vCPUs (Intel Xeon).", "BLYP single point with band energies (6 atoms, 8×8×8 k-mesh, bands at 96 k-points): 9 s on 4 vCPUs (Intel Xeon).", "Together these used 23 vCPU-minutes."]}}